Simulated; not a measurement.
{"defect": "As in place of Ga (an antisite)", "place": "5.0 Å into the GaAs from interface 1, the (001) interface of GaAs under Al₀.₂₅Ga₀.₇₅As", "stack": "Al₀.₂₅Ga₀.₇₅As on GaAs(001)", "series": ["As on the Ga site of GaAs in a stack of Al₀.₂₅Ga₀.₇₅As on GaAs(001), by its depth at interface 1, the (001) interface of GaAs under Al₀.₂₅Ga₀.₇₅As"], "model": "The clean cell has 192 atoms and is 11.3 × 11.3 Å in the plane. It repeats 18 Å of GaAs and 16 Å of Al₀.₂₅Ga₀.₇₅As, with no vacuum. The cell is a coherent (001) superlattice of 18 Å of GaAs and 16 Å of Al₀.₂₅Ga₀.₇₅As, with GaAs's r²SCAN lattice constant in the plane (a = 5.668 Å). An alloy is ordered, so that each site's four neighbours have their sublattice's mean composition, and its band edges differ somewhat from a random one's. The alloy's cation planes are in turn pure Ga and half Al, so its nearest Al lies 3.5 Å from interface 1 and 0.7 Å from interface 2. It was built from the ideal lattices, and r²SCAN relaxed its atoms and its period.", "method": "Plane-wave PAW DFT in our DFT code, with waves that fade out about a cutoff of 510 eV and end at 561, the one k-point (¼, ¼, ¼) and 0.01 eV of Gaussian smearing. The meta-GGA r²SCAN and the screened hybrid HSE06 each relaxed all the atoms, at a fixed lattice. The learned potential PET-MAD, which knows no charge, relaxed 46 starts near this site and proposed 16 forms. Rough neutral single points, and then the relaxed states' orbitals, suggested which charges could be stable with the Fermi level between about -0.3 and 1.5 eV on HSE06's scale below. No charge past ±4 was tried, nor past ±2 in a cell that differs from the clean one only by an O atom or an added H. r²SCAN relaxed the likeliest forms, and some that were built by rule, with the charge +2, +1, 0, −1 or −2. In each charge that it held, it also relaxed any new form among the lowest two that another learned potential found from those forms and 32 or more distortions. That search had two rounds, whose starts and forms are counted together, repeats included. The second had more and other distortions, and handed up to twice as many forms to r²SCAN. HSE06 relaxed the lowest of them and further starts, with the charge +2, +1, 0, −1 or −2. Each charge's lowest state was then solved again, in every functional, with a free spin and a search for lower electronic states. A charge counts only if it stays at the defect. Its periodic images are removed by this study's own solution of Komsa and Pasquarello's model, with a Gaussian charge and a fitted dipole between layers of calculated permittivity, lined up at the far atoms. As a check, HSE06 relaxed each state again in a cell of twice the area, without that search. A layer's band edges are calculated apart, in the same functional on a k-mesh, and lined up by the potential at its inner atoms. They are the bulk material's, and lack a thin layer's confinement, though a monolayer's are those of the lone sheet. A crystal's have r²SCAN's shift from spin–orbit coupling, which nothing else has, and a glass's lie in the tails of its bands. No energy has vibrations or temperature.", "known_errors": "Against 10 measured levels of dangling bonds at Si and SiC under SiO₂, HSE06 was 0.58 eV off on average (28% of the gap). That failed our check, as it did no better between like cases than predicting no change. On Si its +1/0 levels were on average 0.31 eV too low (28%), and its 0/−1 levels 0.13 eV too high (12%). On SiC those of a C adatom over a second-layer C, which may not be the measured centre, were 2.01 eV too high (62%). Against 46 measured levels of main-group defects in bulk crystals, placed in the middle of such stacks' channels, HSE06 gave a value for 43, and was 0.13 eV off on average (7% of the gap). That missed our marks, but beat predicting no change between like cases. Against 24 measured levels of transition metals placed likewise, HSE06 was 0.18 eV off on average (13% of the gap). That passed our check. Against 7 measured valence offsets of heterojunctions, HSE06 was 0.12 eV off on average (23% of their size). That missed our marks, but beat predicting no change between like cases. HSE06's isotropic hyperfine couplings were a median of 22% from 9 measured ones. That missed our marks, but beat predicting no change between like cases. A 4×4 k-mesh moved r²SCAN's formation energies of seven defects by up to 0.03 eV (about 1%) in a stack on Si that is 12 Å wide, and a Si vacancy's by 0.18 eV (about 5%) in one of 11 Å. The search for forms had one round unless the method says two, and it can miss a lower one, above all in a glass. After one round, a harder search put some charge over 0.1 eV lower in r²SCAN in 18 of 70 random defects, by 0.55 eV on average (19% of those formation energies) and up to 1.3. After two, a third round did so in 8 of 50 others, by 0.47 eV on average (23% of those formation energies) and up to 1.0. A state with fewer than two unpaired electrons had our DFT code's light search for lower electronic states, and its standard one lowered none of 180 such states. In 139 defects, VASP's r²SCAN levels on the same structures differed by 0.02 eV on average (0.8% of the first layer's HSE06 gap).", "notes": ["At a level outside the gap of GaAs, one of the two charges would in time give its carrier to those bands. It stays at the defect here, since this thin cell's gap is wider or its own atoms hold it."], "conventions": "Edges, levels and orbitals count from each functional's own valence edge of GaAs, where that layer comes nearest to the defect. A formation energy has the Fermi level there, and exchanges atoms with grey As and α-Ga. A solid element has its r²SCAN structure, with rVV10 for As, a dense k-mesh, and no spin unless it's Cr, Mn, Fe, Co or Ni. A hybrid's energy for a metal is a doubtful zero, as the program often warned there of an unstable state, and its search lowered Co and Ni by 0.1 to 0.3 eV an atom. Atoms keep their numbers in the clean stack. The near atoms' places count from the defect's centre, with z across the layers. Each is at its periodic image nearest that, so a bond may cross the cell's edge. An IAO charge is an atom's charge in our DFT code's intrinsic atomic orbitals. A distortion includes any shift of whole layers against each other, which so small a cell can exaggerate.", "the_site_in_the_clean_stack_in_HSE06": {"atoms": [{"atom": "Ga77", "bonds_angstrom": ["As 2.455", "As 2.455", "As 2.455", "As 2.455"], "bond_angles_degrees": [109.5, 109.5, 109.5, 109.5, 109.5, 109.5], "iao_charge": 0.08}]}, "band_edges_eV": {"HSE06": {"GaAs": {"valence": 0.0, "conduction": 1.25}, "Al₀.₂₅Ga₀.₇₅As": {"valence": -0.14, "conduction": 1.43}}, "HISS": {"GaAs": {"valence": 0.0, "conduction": 1.62}, "Al₀.₂₅Ga₀.₇₅As": {"valence": -0.15, "conduction": 1.8}}, "TASK": {"GaAs": {"valence": 0.0, "conduction": 1.56}, "Al₀.₂₅Ga₀.₇₅As": {"valence": -0.16, "conduction": 1.76}}, "r²SCAN": {"GaAs": {"valence": 0.0, "conduction": 0.85}, "Al₀.₂₅Ga₀.₇₅As": {"valence": -0.14, "conduction": 1.06}}, "G₀W₀ from HSE06, in the bulk crystal, on HSE06's scale, with no like correction to the defect's levels": {"known_error": "G₀W₀'s edges aren't shown to be better than the hybrids'. It has no vertex terms or vibrations, its gap of Si is 1.41 eV, or 26% over the 1.12 measured at room temperature, and a start from r²SCAN made seven crystals' gaps 6 to 15% narrower.", "GaAs": {"valence": -0.58, "conduction": 0.91}, "Al₀.₂₅Ga₀.₇₅As": {"valence": -0.73, "conduction": 1.11}}}, "lowest held charges as the Fermi level rises through the gap of GaAs": {"HSE06": ["+2", "+1", "0"], "HISS": ["+2", "+1", "0"], "TASK": ["+2", "+1", "0"], "r²SCAN": ["+2", "+1", "0"]}, "charge_transition_levels": [{"charges": "+2/+1", "eV": {"HSE06": 0.36, "HISS": 0.53, "TASK": 0.28, "r²SCAN": 0.09}, "against GaAs": {"in the gap": ["HSE06", "HISS", "TASK", "r²SCAN"]}, "in_HSE06": {"both_charges_can_be_the_lowest": true, "mass_weighted_distortion_angstrom_root_u": 1.9, "from the edges of GaAs, eV": {"over_valence": 0.36, "under_conduction": 0.89}, "from the edges of Al₀.₂₅Ga₀.₇₅As, eV": {"over_valence": 0.5, "under_conduction": 1.07}, "at the fixed atoms of charge +2": {"vertical_level_eV": 0.52, "relaxation_energy_eV": 0.17}, "at the fixed atoms of charge +1": {"vertical_level_eV": 0.19, "relaxation_energy_eV": 0.16}, "eV in a cell of twice the area": 0.38}}, {"charges": "+1/0", "eV": {"HSE06": 0.71, "HISS": 0.92, "TASK": 0.69, "r²SCAN": 0.47}, "against GaAs": {"in the gap": ["HSE06", "HISS", "TASK", "r²SCAN"]}, "in_HSE06": {"both_charges_can_be_the_lowest": true, "mass_weighted_distortion_angstrom_root_u": 1.6, "from the edges of GaAs, eV": {"over_valence": 0.71, "under_conduction": 0.53}, "from the edges of Al₀.₂₅Ga₀.₇₅As, eV": {"over_valence": 0.85, "under_conduction": 0.72}, "at the fixed atoms of charge +1": {"vertical_level_eV": 0.84, "relaxation_energy_eV": 0.12}, "at the fixed atoms of charge 0": {"vertical_level_eV": 0.59, "relaxation_energy_eV": 0.12}, "eV in a cell of twice the area": 0.75}}, {"charges": "0/−1", "eV": {"HSE06": 1.62, "HISS": 1.86, "TASK": 1.6, "r²SCAN": 1.39}, "against GaAs": {"over the conduction edge": ["HSE06", "HISS", "TASK", "r²SCAN"]}, "in_HSE06": {"both_charges_can_be_the_lowest": true, "mass_weighted_distortion_angstrom_root_u": 10.0, "note": "The two charges differ in their bonds, so the distortion and any relaxation energy include that rebonding, which may have a barrier.", "from the edges of GaAs, eV": {"over_valence": 1.62, "under_conduction": -0.37}, "from the edges of Al₀.₂₅Ga₀.₇₅As, eV": {"over_valence": 1.76, "under_conduction": -0.19}, "at the fixed atoms of charge −1": {"vertical_level_eV": 1.12, "relaxation_energy_eV": 0.5}, "eV in a cell of twice the area": 1.66}}], "U = E(q+1) + E(q−1) − 2E(q), in eV, by q": {"+1": {"HSE06": 0.36, "HISS": 0.39, "TASK": 0.41, "r²SCAN": 0.38}, "0": {"HSE06": 0.91, "HISS": 0.93, "TASK": 0.9, "r²SCAN": 0.92}, "−1": {"r²SCAN": -0.06}}, "charge_states": [{"charge": "+2", "formation_energy_eV": {"HSE06": 1.48, "HISS": 1.34, "r²SCAN": 1.88}, "in_HSE06": {"net_spin_moment_mu_B": 0, "atoms": [{"atom": "As193", "bonds_angstrom": {"As85": 2.473, "As82": 2.473, "As70": 2.473, "As65": 2.474}, "bond_angles_degrees": [108.7, 109.6, 109.6, 109.6, 109.6, 109.8], "iao_charge": 0.3}], "new_bonds_angstrom": {"As65–As193": 2.47, "As70–As193": 2.47, "As82–As193": 2.47, "As85–As193": 2.47}, "largest_move_of_a_host_atom_angstrom": {"within 5 Å": 0.07, "beyond": 0.04}, "localised_orbitals": [{"eV": 0.5, "spin": "both", "filling": 0.0, "share_on_the_near_atoms": 0.72, "largest_shares": {"As65": 0.13, "As70": 0.13, "As193": 0.12, "As82": 0.1}}], "included_correction_for_periodic_images_eV": 0.11, "near_atoms_angstrom": {"As193": [0.0, 0.0, 0.04], "As70": [1.42, -1.42, -1.4], "As65": [-1.42, 1.42, -1.4], "As85": [1.43, 1.43, 1.47], "As82": [-1.43, -1.43, 1.47], "Ga59": [2.85, 0.06, -2.83], "Ga62": [-0.06, -2.85, -2.83], "Ga61": [0.06, 2.86, -2.83], "Ga57": [-2.86, -0.06, -2.83], "Ga76": [2.85, -2.85, 0.09], "Ga73": [-2.86, 2.85, 0.09], "Ga75": [2.86, 2.86, -0.02], "Ga74": [-2.86, -2.86, -0.02], "Ga91": [2.85, -0.05, 2.91], "Ga94": [0.05, -2.85, 2.91], "Ga89": [-2.86, 0.06, 2.91], "Ga93": [-0.06, 2.86, 2.91]}}, "change of HSE06's formation energy in a cell of twice the area, eV": 0.0}, {"charge": "+1", "formation_energy_eV": {"HSE06": 1.84, "HISS": 1.87, "r²SCAN": 1.97}, "in_HSE06": {"net_spin_moment_mu_B": 1, "atoms": [{"atom": "As193", "bonds_angstrom": {"As82": 2.521, "As85": 2.521, "As70": 2.556, "As65": 2.557}, "bond_angles_degrees": [108.1, 109.4, 109.4, 109.5, 109.5, 110.9], "iao_charge": 0.22}], "new_bonds_angstrom": {"As65–As193": 2.56, "As70–As193": 2.56, "As82–As193": 2.52, "As85–As193": 2.52}, "largest_move_of_a_host_atom_angstrom": {"within 5 Å": 0.11, "beyond": 0.03}, "hirshfeld_spins": {"As65": 0.17, "As70": 0.17, "As85": 0.11, "As82": 0.11}, "hyperfine_couplings_MHz": [{"atom": "As193", "isotope": "As-75", "isotropic": 2763.9, "principal_values": [2748.3, 2770.7, 2772.7]}, {"atom": "As65", "isotope": "As-75", "isotropic": 249.2, "principal_values": [184.7, 186.6, 376.3]}, {"atom": "As70", "isotope": "As-75", "isotropic": 248.8, "principal_values": [184.5, 186.4, 375.6]}, {"atom": "As85", "isotope": "As-75", "isotropic": 81.3, "principal_values": [38.8, 39.8, 165.5]}], "localised_orbitals": [{"eV": 0.22, "spin": "up", "filling": 1.0, "share_on_the_near_atoms": 0.73, "largest_shares": {"As65": 0.15, "As70": 0.15, "As193": 0.12, "As85": 0.1}}, {"eV": 0.82, "spin": "down", "filling": 0.0, "share_on_the_near_atoms": 0.71, "largest_shares": {"As65": 0.14, "As70": 0.14, "As193": 0.11, "As82": 0.1}}], "included_correction_for_periodic_images_eV": 0.02, "near_atoms_angstrom": {"As193": [0.0, 0.0, 0.02], "As85": [1.44, 1.44, 1.5], "As82": [-1.44, -1.44, 1.5], "As70": [1.49, -1.49, -1.42], "As65": [-1.49, 1.49, -1.42], "Ga59": [2.86, 0.02, -2.83], "Ga61": [0.02, 2.86, -2.83], "Ga62": [-0.02, -2.86, -2.83], "Ga57": [-2.86, -0.02, -2.83], "Ga75": [2.85, 2.85, 0.0], "Ga74": [-2.85, -2.85, 0.0], "Ga73": [-2.87, 2.87, 0.06], "Ga76": [2.87, -2.87, 0.06], "Ga91": [2.85, -0.04, 2.9], "Ga89": [-2.85, 0.04, 2.9], "Ga93": [-0.04, 2.85, 2.91], "Ga94": [0.04, -2.86, 2.9]}}, "change of HSE06's formation energy in a cell of twice the area, eV": 0.02}, {"charge": "0", "formation_energy_eV": {"HSE06": 2.55, "HISS": 2.8, "r²SCAN": 2.45}, "in_HSE06": {"net_spin_moment_mu_B": 0, "atoms": [{"atom": "As193", "bonds_angstrom": {"As82": 2.558, "As85": 2.559, "As65": 2.613, "As70": 2.613}, "bond_angles_degrees": [106.3, 109.2, 109.3, 109.4, 109.4, 113.0], "iao_charge": 0.17}], "new_bonds_angstrom": {"As65–As193": 2.61, "As70–As193": 2.61, "As82–As193": 2.56, "As85–As193": 2.56}, "largest_move_of_a_host_atom_angstrom": {"within 5 Å": 0.19, "beyond": 0.04}, "localised_orbitals": [{"eV": 0.61, "spin": "both", "filling": 1.0, "share_on_the_near_atoms": 0.73, "largest_shares": {"As65": 0.15, "As70": 0.15, "As193": 0.11, "As85": 0.09}}], "included_correction_for_periodic_images_eV": 0.0, "near_atoms_angstrom": {"As193": [0.0, 0.0, 0.0], "As82": [-1.45, -1.45, 1.53], "As85": [1.45, 1.45, 1.54], "As65": [-1.54, 1.54, -1.44], "As70": [1.54, -1.54, -1.44], "Ga75": [2.83, 2.83, 0.03], "Ga74": [-2.83, -2.83, 0.03], "Ga59": [2.86, -0.02, -2.82], "Ga61": [-0.02, 2.86, -2.82], "Ga57": [-2.86, 0.02, -2.82], "Ga62": [0.02, -2.86, -2.82], "Ga89": [-2.85, 0.02, 2.9], "Ga91": [2.85, -0.02, 2.9], "Ga94": [0.02, -2.85, 2.9], "Ga93": [-0.02, 2.85, 2.9], "Ga73": [-2.89, 2.88, 0.04], "Ga76": [2.88, -2.89, 0.04]}}, "change of HSE06's formation energy in a cell of twice the area, eV": 0.06, "higher_forms_without_the_electronic_search": {"HSE06": [{"eV_higher": 0.27, "net_spin_moment_mu_B": 0, "new_bonds_angstrom": {"As65–As193": 2.45, "As70–As193": 2.45, "As82–As193": 2.45}}], "r²SCAN": [{"eV_higher": 0.35, "net_spin_moment_mu_B": 0, "new_bonds_angstrom": {"As65–As193": 2.46, "As70–As193": 2.46, "As82–As193": 2.46}}]}}, {"charge": "−1", "formation_energy_eV": {"HSE06": 4.17, "HISS": 4.65, "r²SCAN": 3.84}, "in_HSE06": {"net_spin_moment_mu_B": 1, "atoms": [{"atom": "As193", "bonds_angstrom": {"As82": 2.499, "As70": 2.515, "As65": 2.516}, "bond_angles_degrees": [118.2, 118.2, 121.4], "iao_charge": 0.04}], "new_bonds_angstrom": {"As65–As193": 2.52, "As70–As193": 2.52, "As82–As193": 2.5}, "largest_move_of_a_host_atom_angstrom": {"within 5 Å": 0.27, "beyond": 0.06}, "hirshfeld_spins": {"As193": 0.33, "As65": 0.1, "As70": 0.1, "As82": 0.08}, "hyperfine_couplings_MHz": [{"atom": "As193", "isotope": "As-75", "isotropic": 1116.8, "principal_values": [987.9, 993.0, 1369.6]}, {"atom": "As65", "isotope": "As-75", "isotropic": 142.4, "principal_values": [111.9, 113.4, 201.7]}, {"atom": "As70", "isotope": "As-75", "isotropic": 142.1, "principal_values": [111.7, 113.2, 201.4]}, {"atom": "As85", "isotope": "As-75", "isotropic": 131.0, "principal_values": [124.0, 124.2, 144.9]}], "localised_orbitals": [{"eV": 0.16, "spin": "up", "filling": 1.0, "share_on_the_near_atoms": 0.69, "largest_shares": {"As193": 0.21, "As85": 0.14, "As65": 0.08, "As70": 0.08}}, {"eV": 0.35, "spin": "down", "filling": 1.0, "share_on_the_near_atoms": 0.71, "largest_shares": {"As193": 0.21, "As65": 0.1, "As70": 0.1, "As85": 0.1}}, {"eV": 1.13, "spin": "up", "filling": 1.0, "share_on_the_near_atoms": 0.7, "largest_shares": {"As193": 0.24, "As65": 0.11, "As70": 0.11, "As82": 0.09}}], "included_correction_for_periodic_images_eV": 0.04, "near_atoms_angstrom": {"As193": [-0.61, -0.61, -0.59], "As85": [1.25, 1.25, 1.33], "As65": [-1.54, 1.56, -1.46], "As70": [1.56, -1.54, -1.46], "As82": [-1.5, -1.5, 1.57], "Ga75": [2.75, 2.75, 0.14], "Ga91": [2.78, 0.09, 2.82], "Ga93": [0.1, 2.78, 2.82], "Ga59": [2.88, 0.01, -2.8], "Ga61": [0.01, 2.88, -2.8], "Ga57": [-2.87, 0.03, -2.81], "Ga62": [0.03, -2.87, -2.81], "Ga74": [-2.86, -2.86, 0.06], "Ga89": [-2.84, 0.04, 2.91], "Ga94": [0.04, -2.84, 2.91], "Ga73": [-2.86, 2.9, 0.08], "Ga76": [2.9, -2.86, 0.08]}}, "change of HSE06's formation energy in a cell of twice the area, eV": 0.11, "higher_forms_without_the_electronic_search": {"r²SCAN": [{"eV_higher": 0.13, "net_spin_moment_mu_B": 1, "new_bonds_angstrom": {"As70–As193": 2.54, "As82–As193": 2.5, "As85–As193": 2.51}}]}}], "to_add_to_HSE06's_formation_energies_eV": {"with Ga from GaAs that is in equilibrium with the element As": -0.93, "with As from GaAs that is in equilibrium with the element Ga": 0.93}, "HSE06's levels beyond that range, without the electronic search, eV": {"−1/−2": 1.69}, "agreement_of_the_functionals": {"formation_energies_of_one_sign": "4 of 4"}, "run_times": ["r²SCAN relaxation in our DFT code (192 atoms): 116 s on 16 vCPUs (AMD EPYC).", "search of the defect's forms with the learned potential PET-MAD, 2 runs (192 atoms): 88 to 134 s each on 16 vCPUs (AMD EPYC).", "r²SCAN single point with a search for lower states in our DFT code (192 atoms): 127 s on 32 vCPUs (AMD EPYC).", "r²SCAN rough single points on the proposed forms in our DFT code, 2 runs (192 atoms): 288 to 324 s each on 16 vCPUs (AMD EPYC 9755).", "r²SCAN relaxation in our DFT code, 27 runs (192 atoms): 12 to 27 s each on one H100.", "relaxations with a learned potential, and not DFT, 10 runs (192 atoms): 3 to 8 s each on one shared H100.", "r²SCAN single point with a search for lower states in our DFT code, 5 runs (192 atoms): 15 to 34 s each on one H100.", "HSE06 relaxation in our DFT code (192 atoms): 215 s on 32 vCPUs (AMD EPYC).", "HSE06 single point with a search for lower states in our DFT code, 10 runs (192 atoms): 53 to 63 s each on one H100.", "HSE06 relaxation in our DFT code, 10 runs (192 to 384 atoms): 19 to 140 s each on one H100.", "HISS single point with a search for lower states in our DFT code, 5 runs (192 atoms): 67 to 76 s each on one H100.", "TASK single point with a search for lower states in our DFT code, 4 runs (192 atoms): 15 to 21 s each on one H100.", "TASK single point with a search for lower states in our DFT code (192 atoms): 129 s on 32 vCPUs (AMD EPYC).", "HSE06 relaxation in our DFT code (384 atoms): 46 s on one H200."]}